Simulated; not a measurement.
{"formula": "Mg2Ti4CN", "space_group": "P-3m1", "property": "relaxed structure and formation energy", "method": {"name": "r²SCAN", "program": "dft", "known_error": "On alloys and other crystals with few anions or none in our tests, it missed measured formation enthalpies by 0.05 eV per atom and volumes by 1.5% on average. Its competing phases and elements may have used any of our builds. Put on one zero, their energies agreed within 0.13 meV per atom in nine of ten, but about one magnetic run in fifty ended in another state."}, "notes": ["A learned potential took the relaxation's first steps, and DFT finished it. No distortion of lower symmetry was looked for, except any that an order of spins or orbitals brings, so the crystal may be unstable against one.", "The hull is built from a list of measured and predicted phases of these elements, in the same method. Most of those were relaxed by a learned potential and then loosely by DFT, which in a few left the potential's cell as it was.", "In our tests the cohesive energies of 22 transition metals missed by 0.4 eV per atom on average, and a compound carries its elements' errors in proportion.", "The states at the Fermi level are averaged over about 0.1 eV.", "A label such as Ti1 counts that element's sites, in the structure's order.", "Our list of phases has no other structure of this formula, so none was compared."], "structure": {"cell": {"a": 3.074, "c": 14.695}, "sites": [["Mg", "2d", "1/3", "2/3", 0.2527], ["Ti", "2d", "1/3", "2/3", 0.574], ["Ti", "2d", "1/3", "2/3", 0.9233], ["C", "1a", 0, 0, 0], ["N", "1b", 0, 0, 0.5]], "relaxed_in": "r²SCAN", "before_relaxation": {"source": "a calculated one from the Open Quantum Materials Database", "space_group": "P-3m1", "cell": {"a": 3.084, "c": 14.623}, "sites": [["Mg", "2d", "1/3", "2/3", 0.2524], ["Ti", "2d", "1/3", "2/3", 0.5745], ["Ti", "2d", "1/3", "2/3", 0.9229], ["C", "1a", 0, 0, 0], ["N", "1b", 0, 0, 0.5]]}}, "values": {"formation_energy_eV_per_atom": -0.777, "energy_above_hull_meV_per_atom": 56, "cohesive_energy_eV_per_atom": 5.1, "band_gap_eV": 0.0, "states_at_fermi_level_per_eV_per_atom": 0.59, "unenhanced_sommerfeld_coefficient_mJ_per_K2_per_mol_of_atoms": 1.4, "density_g_per_cm3": 3.67, "volume_Å3_per_atom": 15.03, "magnetic_order": "none", "dimensions_of_bonding": 3, "is_polar": false, "nearest_neighbours_Å": {"Ti–N": 2.08, "Ti–C": 2.1, "Mg–Mg": 3.07}, "neighbours": {"Mg": "6 Mg at 3.07 Å and 6 Ti (3 at 3.10 and 3 at 3.14 Å) [anticuboctahedron]", "Ti1": "3 N at 2.08 Å, 9 Ti (3 at 2.81 and 6 at 3.07 Å) and 3 Mg at 3.10 Å", "Ti2": "3 C at 2.10 Å, 9 Ti (3 at 2.87 and 6 at 3.07 Å) and 3 Mg at 3.14 Å", "C": "6 Ti at 2.10 Å [CTi₆ octahedron, angles 86 to 94°]", "N": "6 Ti at 2.08 Å [NTi₆ octahedron, angles 85 to 95°]"}, "lowest_mixture_of_other_formulas": [{"formula": "Ti6CN2", "space_group": "P4_2/mnm", "share_of_atoms": 0.562, "formation_energy_eV_per_atom": -1.229, "structure_is_from": "Alexandria"}, {"formula": "Mg", "share_of_atoms": 0.25}, {"formula": "Ti3C2", "space_group": "Fddd", "share_of_atoms": 0.156, "formation_energy_eV_per_atom": -0.903, "structure_is_from": "Alexandria"}, {"formula": "Ti", "share_of_atoms": 0.031}], "energy_above_that_mixture_meV_per_atom": 56}, "notes_on_the_results": {"notes": ["Through its 3 N, Ti1 shares edges with 3 Ti, and corners with 9 Ti (Ti–N–Ti 95 to 180°). Through its 3 C, Ti2 shares edges with 3 Ti, and corners with 9 Ti (Ti–C–Ti 94 to 180°). That count leaves out Mg.", "The formation energy is relative to hcp Mg, ω-Ti (lower in r²SCAN than its usual form), graphite and N₂ molecules.", "No lower state came from starting with parallel or opposed spins."]}, "run_times": {"relaxation_and_ground_state": ["The learned potential PET-MAD, first guess at the structure, which DFT may not use (8 atoms): 13 s on 4 vCPUs (Intel Xeon).", "r²SCAN single point, 10 runs (8 atoms): from 7 s (288 k-points, light settings) to 18 s (288 k-points, spin-polarised, light settings) on 4 vCPUs (AMD EPYC), summing to 2.2 min.", "r²SCAN single point (16 atoms, 144 k-points, spin-polarised, light settings): 11 s on 16 vCPUs (AMD EPYC).", "r²SCAN relaxation (8 atoms, 288 k-points, 6 steps): 14 s on 4 vCPUs (AMD EPYC).", "r²SCAN relaxation (8 atoms, 972 k-points, 4 steps): 12 s on 16 vCPUs (AMD EPYC).", "r²SCAN single point with band energies (8 atoms, 441 k-points, bands at 192 k-points): 8 s on 16 vCPUs (AMD EPYC).", "Together these used 19 vCPU-minutes."]}}